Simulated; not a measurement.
{"formula": "MnAl2Se3S", "space_group": "P1", "property": "band gap", "method": {"name": "HSE06, without phonons or spin–orbit coupling", "program": "dft", "known_error": "In our tests on eight chalcogenides of divalent manganese, HSE06 missed the measured gap by 0.3 eV on average, and was about 1 eV too narrow in the one oxide."}, "notes": ["Whether the gap is direct is judged in the zone of the magnetic cell, which is twice as large as the crystal's primitive cell and folds its bands.", "Excitations within a partly filled d shell can absorb light far below this gap.", "The remaining notes are on the crystal's structure and ground state.", "r²SCAN can choose the wrong magnetic order, or give one to a crystal that really has none."], "structure": {"cell": {"a": 5.628, "b": 5.679, "c": 6.631, "alpha": 115.28, "beta": 114.29, "gamma": 90.54}, "sites": [["Mn", "1a", 0, 0, 0], ["Al", "1a", 0.2418, 0.7312, 0.4868], ["Al", "1a", 0.4846, 0.4861, 0.9951], ["Se", "1a", 0.1123, 0.5899, 0.7261], ["Se", "1a", 0.6003, 0.1188, 0.7272], ["Se", "1a", 0.8598, 0.8613, 0.2601], ["S", "1a", 0.3692, 0.389, 0.2463]], "relaxed_in": "r²SCAN", "starting_structure": "a calculated one from the Open Quantum Materials Database"}, "values": {"band_gap_eV": 3.49, "gap_type": "indirect, but nearly direct", "least_direct_gap_eV": 3.51}, "ground_state": {"method": "r²SCAN", "program": "dft", "energy_above_hull_meV_per_atom": 3, "band_gap_eV": 2.66, "magnetic_order": "antiferromagnetic"}, "run_times": {"this_property": ["HSE06 single point with band energies (14 atoms, 24 k-points, bands at 7 k-points, spin-polarised): 80 s on 16 vCPUs (AMD EPYC)."]}}